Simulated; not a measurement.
{"formula": "Pd6BAs2", "space_group": "P2_1/c", "property": "Bader charges", "method": {"name": "r²SCAN, with Bader's analysis of the density", "program": "our DFT code", "known_error": "In our tests on over 100 crystals, our DFT code's and VASP's mean charges of an element differed by 0.01 e in the median, and by about 0.3 e at most, in perchlorates, where our DFT code's match a calculation with all the electrons."}, "notes": ["A Bader charge is not an oxidation state: in a salt it's usually smaller, and in an alloy it also counts how the atoms share the space.", "Our own script averages the atoms' charges, and gives any maximum of the density on a bond between two like atoms of a non-metal or metalloid to those atoms.", "Electrons between the atoms, as in an electride, count as an atom's unless the density has a maximum there."], "structure": {"cell": {"a": 5.495, "b": 6.713, "c": 8.973, "beta": 125.6}, "sites": [["Pd", "4e", 0.1883, 0.0234, 0.2788], ["Pd", "4e", 0.2347, 0.7248, 0.0597], ["Pd", "4e", 0.3619, 0.1669, 0.0451], ["B", "2a", 0, 0, 0], ["As", "4e", 0.2568, 0.0931, 0.7289]], "relaxed_in": "r²SCAN", "starting_structure": "a calculated one from the Alexandria database"}, "values": {"mean_charges_e": {"Pd": -0.08, "B": 0.33, "As": 0.06}, "mean_basin_volumes_Å3": {"Pd": 16.3, "B": 6.1, "As": 15.4}}, "ground_state": {"method": "r²SCAN", "program": "our DFT code", "energy_above_hull_meV_per_atom": 87, "magnetic_order": "none"}, "run_times": {"this_property": ["Our DFT code, r²SCAN single point with Bader charges (18 atoms, 350 k-points): 58 s on 16 vCPUs (Intel Xeon)."]}}